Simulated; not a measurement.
{"property": "capture of carriers at a defect's level", "host": "wurtzite ZnO", "formula": "ZnO", "space_group": "P6_3mc", "defect": "Ag on a site of Zn next to S on a site of O", "symbol": "Ag_Zn–S_O", "level": "(+2/+1)", "method": "Every value is calculated by DFT, and not measured, in our plane-wave PAW DFT code. Each is under its method's name: the screened hybrid HSE06; DD-r²SCAN, which is r²SCAN with a share of 1/ε∞ = 0.229 of unscreened exact exchange; the middle-range hybrid HISS; or plain r²SCAN, whose gap is too narrow. The cell has 140 sites, on r²SCAN's lattice, with one mean-value k-point and smooth cutoffs centred on 510 eV (HSE06 and HISS) and 540 eV (DD-r²SCAN and r²SCAN). Each charge's start came from a search of many sites, shapes and spins in r²SCAN and HSE06, on an earlier build. HSE06 relaxed those starts. To find two states that a downhill path joins, one charge's structure is then given the other charge and relaxed. Each method relaxed both states at those spins, and followed each along the line through the minima, with closed shells kept unpolarised. Lower electronic states were searched for at both minima's structures, and not at the other points. The points take a looser SCF tolerance than the default, which moved a test's energy by under 0.2 meV. Where the carrier leaves its orbital on the defect, the difference of the two curves is extended as a straight line. Levels have Kumagai and Oba's correction (Phys. Rev. B 89, 195205), and count from that method's own band edges. The ions beyond the cell are added, as a second vibration that a point charge displaces, to the relaxation energies, Huang–Rhys factors, light, barriers and cross-sections. Cross-sections follow Alkauskas, Yan and Van de Walle (Phys. Rev. B 90, 075202), on each method's anharmonic curves. All take HSE06's electron–phonon coupling with the bands within 26 meV of the edge, uncorrected for the cell's charge, and a point charge's Sommerfeld factor at HSE06's harmonic mean mass. That analysis is by our own code. There is no spin–orbit coupling, dispersion term, vibrational entropy or narrowing of the gap by vibrations.", "lab_check": {"result": "This kind missed most of the marks that were set before it was compared with measurements. Only its levels passed. The figures are HSE06's, mostly for Si, Ge and GaN, and no gate oxide or silicon nitride was checked.", "levels": "Passed in HSE06 and DD-r²SCAN, and missed in the other two. 55 of 57 were found, and missed by 0.13 eV on average (10% of the gap), and by up to 0.67. DD-r²SCAN's missed by 0.13, HISS's by 0.18 and r²SCAN's by 0.28. Differences within a host missed by 0.14 eV, which is 90% of their mean size, though those over 0.2 eV had the right sign in 93% of pairs. The only three in oxides (Ga₂O₃ and ZnO) were all about 0.4 eV too shallow (34 to 71% of their depth). HSE06's gaps of GaN and AlN are 8% too narrow, and the other hybrids' 5 to 16% too wide. Oxides' gaps may be further off.", "relaxation_energies": "Missed. 20 were too large by 0.17 eV on average (53% of the measured mean), as an offset and not a factor, and the other hybrids' were larger still. In GaN about 0.07 eV of that comes from how the measured ones are defined. Changes within a host were good to 28%, and those over 0.1 eV had the right sign in 96% of pairs. Ten phonon energies were 37% too low, largely as they leave out the ions beyond the cell.", "light": "Missed. All 16 energies were too low, by 0.45 eV on average (17%; DD-r²SCAN's missed by 12% and HISS's by 11%) and by up to 1.3 in ZnO, though changes over 0.2 eV within a host all had the right sign. Ten widths in GaN were within 11% on average, but their order was unreliable.", "cross_sections": "Missed badly. 30 of 44 got a value. The 16 that release under three times their relaxation energy were off by a median factor of 10, and by up to 10⁵. The other 14 were off by a median factor of about 6,000, and by up to 10¹⁰ or more, nearly all too low, as were all 7 at attractive centres.", "barriers": "Missed. The cross-sections' own had a value for only 11, which missed by 0.02 eV on average, or as much as their size. Of the 16 classical barriers on the curves, 8 were under 0.1 eV, and the rest were 0.12 to 2.3 eV. So a high barrier or a small cross-section here doesn't show that the real capture is slow."}, "known_error": "A random sample, of 69 levels of 25 defects, was repeated in HSE06 in a cell about twice as large, at one k-point. In gaps over 2 eV the levels moved by 0.3% of the gap on average, the relaxation energies by 1.5% of their mean and the barriers by 5% of theirs. In narrower gaps those were 1.3%, 7% and 27%, the last mostly in a few cases. Cross-sections typically moved under twofold, but at worst by over 10⁵ (in Ge). By the later, fuller set of those repeats, about one in nine distances between the minima, and one in seven Huang–Rhys factors, moved by 10% or more. Searching 26 crossings in all coordinates changed their barriers by about 20% of their mean, and lowered 5 by over 0.1 eV. In a small cell, VASP's HSE06 repeated 172 sums of the two relaxation energies to 0.3% of their mean in the wider gaps, and to 0.5% in the narrower. In one more it ended in another electronic state, and was 55% higher. A barrier that rests on an extended curve is rough. Searching 61 defects again, with three times the random moves, found a lower state at 7 of their 183 stable charges (4%).", "definitions": "Q is the mass-weighted distance along the straight line from the higher charge's minimum (x = 0) to the lower's (x = 1). A charge's relaxation energy is its energy at the other's structure above its own minimum. Its phonon energy is from the cell's curvature along Q about that minimum, and its Huang–Rhys factor counts the phonons in its relaxation. A barrier on the curves is the least classical energy at which the two states meet, with the carrier at its band's edge. Tunnelling or a crossing off the line can make a real activation energy far lower, and a repulsive centre's field adds to it. Marcus's is (released − λ)²/4λ, for the mean relaxation energy λ, where the two are within twofold. A capture is inverted if it releases more than the final charge's relaxation energy. Light's energies are vertical ones, between the level and that band's edge. They're given where they lie in the gap and both charges keep the carrier on the defect, and don't show that it glows. A width is at half height, for a Gaussian. It takes one vibration along the line for all those in the cell, and so is narrower than they would give wherever soft and stiff ones both take part. A cross-section is for direct capture by many phonons alone, into one final structure, and is the coefficient over √(3kT/m), with the density-of-states mass. It leaves out capture through excited or hydrogen-like states, other vibrations, Auger capture and light, so a real one can be far larger. The carrier is taken to be in its band, though many oxides trap holes by themselves. A host's atom between the sites, with an empty site beside it, has sometimes just swung aside by about 1 Å, with its bonds whole. A small v is a vacancy.", "notes_with_values_in_HSE06_unless_they_name_another_method": ["Some of these results are doubtful; see the notes after them."], "band_gap_eV": {"HSE06": 2.54, "DD-r²SCAN": 3.35, "HISS": 3.46, "r²SCAN": 1.26}, "level_above_valence_band_eV": {"HSE06": 0.84, "DD-r²SCAN": 1.22, "HISS": 1.22, "r²SCAN": 0.08}, "distance_between_the_minima_u½Å": {"HSE06": 5.08, "DD-r²SCAN": 5.61, "HISS": 5.14, "r²SCAN": 5.96}, "longest_move_of_an_atom_Å": {"HSE06": 0.33, "DD-r²SCAN": 0.41, "HISS": 0.37, "r²SCAN": 0.44}, "part_of_each_relaxation_energy_from_ions_beyond_the_cell_eV": 0.21, "states": [{"charge": 2, "net_spin_μB": 1, "structure_in_HSE06": "One S lies between the sites, with 1 O at 1.62 Å, 1 Ag at 2.32 Å and 2 Zn at 2.39 to 2.40 Å. One Ag lies 0.99 Å from a 4-fold site of Zn, with 2 O at 2.02 Å, 1 S at 2.32 Å and 2 Zn at 2.59 to 2.76 Å. A 4-fold site of O is empty, 1.00 Å from the S and 2.61 Å from the Ag. Those two atoms are 2.32 Å apart. Of the host's other atoms, these have drawn apart: Zn–O from 1.97 to 3.07 Å.", "relaxation_is_a_rough_one_from_an_extended_curve_in": "r²SCAN", "relaxation_energy_eV": {"HSE06": 0.83, "DD-r²SCAN": 0.9, "HISS": 0.92, "r²SCAN": 0.69}, "phonon_energy_meV": {"HSE06": 14, "DD-r²SCAN": 14, "HISS": 15, "r²SCAN": 11}, "Huang_Rhys_factor": {"HSE06": 46.0, "DD-r²SCAN": 53.0, "HISS": 50.0, "r²SCAN": 46.0}}, {"charge": 1, "net_spin_μB": 0, "structure_in_HSE06": "One S lies 0.73 Å from a 4-fold site of O, with 1 O at 1.70 Å, 2 Zn at 2.29 to 2.30 Å and 1 Ag at 2.49 Å. One Ag lies 0.92 Å from a 4-fold site of Zn, with 3 O at 2.11 to 2.47 Å, 1 S at 2.49 Å and 2 Zn at 2.60 to 2.72 Å. Those two atoms are 2.49 Å apart. Of the host's other atoms, these have drawn apart: Zn–O from 1.97 to 3.23 Å.", "relaxation_energy_eV": {"HSE06": 0.78, "DD-r²SCAN": 0.82, "HISS": 0.85, "r²SCAN": 0.69}, "phonon_energy_meV": {"HSE06": 14, "DD-r²SCAN": 13, "HISS": 14, "r²SCAN": 11}, "Huang_Rhys_factor": {"HSE06": 44.0, "DD-r²SCAN": 50.0, "HISS": 48.0, "r²SCAN": 46.0}}], "electron_capture": {"reaction": "Ag_Zn–S_O(+2) + e⁻ → Ag_Zn–S_O(+1)", "centre": "attractive", "energy_released_eV": {"HSE06": 1.7, "DD-r²SCAN": 2.13, "HISS": 2.24, "r²SCAN": 1.18}, "Marcus's_barrier_eV": {"HSE06": 0.25, "DD-r²SCAN": 0.47, "HISS": 0.52, "r²SCAN": 0.09}, "emitted_light_eV": {"HSE06": 0.92, "DD-r²SCAN": 1.32, "HISS": 1.4, "r²SCAN": 0.49}, "its_width_at_0_K_eV": {"HSE06": 0.35, "DD-r²SCAN": 0.34, "HISS": 0.36, "r²SCAN": 0.32}, "absorbed_light_that_frees_the_carrier_eV": {"HSE06": 2.53, "DD-r²SCAN": 3.03, "HISS": 3.17}, "doubts_on_the_cross_section": "An attractive centre often captures much faster through its hydrogen-like states.", "direct_multiphonon_cross_section_at_300_K_cm²": {"HSE06": 3.8e-17, "DD-r²SCAN": 2e-20, "HISS": 6.8e-21, "r²SCAN": 1.3e-14}, "its_range_among_the_hybrids_in_decades": 3.7, "in_HSE06": {"coupling_eV_per_u½Å": 0.016, "coupling_taken_at": "Ag_Zn–S_O(+1)", "Sommerfeld_factor_at_300_K": 18.0, "coefficient_at_300_K_cm³_per_s": 8.8e-10, "cross_section_cm²": {"150 K": 7.3e-18, "450 K": 1.5e-16}, "its_activation_energy_near_300_K_eV": 0.08}}, "hole_capture": {"reaction": "Ag_Zn–S_O(+1) + h⁺ → Ag_Zn–S_O(+2)", "centre": "repulsive", "energy_released_eV": {"HSE06": 0.84, "DD-r²SCAN": 1.22, "HISS": 1.22, "r²SCAN": 0.08}, "barrier_on_the_curves_eV": {"HSE06": 0.0, "DD-r²SCAN": 0.03, "HISS": 0.02}, "Marcus's_barrier_eV": {"HSE06": 0.0, "DD-r²SCAN": 0.04, "HISS": 0.03, "r²SCAN": 0.13}, "emitted_light_eV": {"DD-r²SCAN": 0.32, "HISS": 0.29}, "absorbed_light_that_frees_the_carrier_eV": {"HSE06": 1.62, "DD-r²SCAN": 2.03, "HISS": 2.06, "r²SCAN": 0.77}, "direct_multiphonon_cross_section_at_300_K_cm²": {"HSE06": 6.9e-18, "DD-r²SCAN": 4e-18, "HISS": 3.8e-18, "r²SCAN": 2.1e-20}, "its_range_among_the_hybrids_in_decades": 0.3, "in_HSE06": {"coupling_eV_per_u½Å": 0.0074, "coupling_taken_at": "Ag_Zn–S_O(+2)", "Sommerfeld_factor_at_300_K": 0.0015, "coefficient_at_300_K_cm³_per_s": 6.2e-11, "cross_section_cm²": {"150 K": 1.2e-18, "450 K": 1.4e-17}, "its_activation_energy_near_300_K_eV": 0.05}}, "agreement_between_methods": {"the_level_lies": {"in the gap's lower half": "HSE06, DD-r²SCAN, HISS and r²SCAN"}, "the_lower_barrier_on_the_curves_is": {"the hole's": "HSE06, DD-r²SCAN and HISS", "neither, within 0.05 eV or both too high": "r²SCAN"}, "the_electron's_capture_is": {"inverted": "HSE06, DD-r²SCAN, HISS and r²SCAN"}, "the_hole's_capture_is": {"inverted": "HSE06, DD-r²SCAN and HISS", "not inverted": "r²SCAN"}, "range_of_λ_among_the_hybrids_as_percent_of_its_mean": 10}, "atoms_in_HSE06": {"orbital_that_takes_the_carrier": "By Löwdin's projections at x = 0.5 and one k-point, which can make like atoms differ, it has 33% on S1 (mostly p), 26% on Ag1 (mostly d), 10% on O2 (mostly p) and 10% on O3 (mostly p), and 2% on the half of the atoms that is furthest from the defect.", "bonds_and_near_distances_that_change_most_Å_from_+2_to_+1": ["O1–Ag1 2.773 → 2.469", "S1–Ag1 2.322 → 2.486", "Zn4–Ag1 2.756 → 2.908", "Zn5–Ag1 2.827 → 2.724", "Zn2–S1 2.403 → 2.302", "Zn1–S1 2.388 → 2.292"], "columns": "atom | place at x = 0, in Å from the defect's middle | move to x = 1, in Å | moments at x = 0 and 1, in μB | Bader charges likewise", "nearest_atoms": ["S1 | 0.65 0.20 -0.45 | -0.13 0.27 -0.03 | 0.27 0.00 | 0.28 -0.06", "Ag1 | -0.69 -1.20 0.83 | 0.23 -0.23 -0.04 | 0.30 0.00 | 0.70 0.53", "O1 | 1.65 -1.06 -0.66 | -0.14 0.16 0.04 | 0.06 0.00 | -1.24 -1.19", "O2 | -1.91 -1.99 -0.58 | -0.02 -0.08 0.00 | 0.11 0.00 | -1.19 -1.24", "O3 | 0.03 -0.86 2.69 | 0.01 -0.03 0.08 | 0.11 0.00 | -1.20 -1.25", "Zn1 | 1.93 2.03 0.39 | 0.00 0.04 -0.03 | 0.02 0.00 | 1.24 1.22", "Zn2 | 0.05 0.93 -2.66 | 0.01 0.06 -0.01 | 0.02 0.00 | 1.25 1.23", "Zn3 | -1.92 2.10 0.41 | 0.12 -0.12 -0.02 | 0.00 0.00 | 1.26 1.26", "Zn4 | -3.36 -0.90 0.23 | 0.10 -0.03 0.02 | 0.00 0.00 | 1.31 1.31", "Zn5 | -1.67 -3.78 0.22 | -0.02 -0.02 0.05 | 0.01 0.00 | 1.31 1.30"]}, "curves_in_HSE06": {"columns": "x | Q in u½Å | the cell's energy in eV above its own minimum, of Ag_Zn–S_O(+2) | of Ag_Zn–S_O(+1). Brackets mark a point that the curve leaves out, as one charge's electrons are changing their state there or before it, and a dash one that wasn't obtained.", "points": ["-1.99 | -10.09 | 2.596 | (4.462)", "-1.46 | -7.44 | 1.403 | (3.159)", "-0.96 | -4.90 | 0.603 | 2.091", "-0.47 | -2.38 | 0.142 | 1.203", "0.00 | 0.00 | 0.000 | 0.568", "0.25 | 1.27 | 0.040 | 0.322", "0.50 | 2.54 | 0.158 | 0.144", "0.75 | 3.81 | 0.352 | 0.036", "1.00 | 5.08 | 0.618 | 0.000", "1.49 | 7.58 | 1.295 | 0.140", "2.02 | 10.26 | (1.908) | 0.601", "2.55 | 12.96 | – | 1.420", "3.07 | 15.59 | – | 2.664"]}, "host_crystal": {"primitive_cell_Å": ["3.2354 0.0000 0.0000", "-1.6177 2.8020 0.0000", "0.0000 0.0000 5.2115"], "supercell_matrix": [[2, 4, -1], [1, -3, -1], [-4, -3, -1]], "nearest_image_Å": 12.4, "means_over_directions_in_r²SCAN": {"optical_permittivity": 4.36, "static_permittivity": 9.08, "mean_longitudinal_optical_phonon_meV": 70}, "masses_of_one_band_and_valley_in_HSE06": {"electron": {"density_of_states": 0.25, "harmonic_mean": 0.25}, "hole": {"density_of_states": 1.7, "harmonic_mean": 0.7}}}, "notes_on_the_results": {"notes_with_values_in_HSE06_unless_they_name_another_method": ["Ag_Zn–S_O(+2) is never the lowest charge (a negative U), by at least 0.60 eV: +3 and 0 are equal at 0.74 eV from the valence band's edge.", "This Ag_Zn–S_O(+1) lies 0.51 eV above the lowest that was found at that charge, and so is metastable. The level between the two charges' lowest states is at 0.33 eV from the valence band's edge.", "Ag_Zn–S_O(+1) is never the lowest charge (a negative U), by at least 0.19 eV: +3 and 0 are equal at 0.74 eV from the valence band's edge."]}, "run_times": ["HSE06 relaxation and search for lower electronic states in our DFT code, 4 runs (140 atoms): 22 to 38 s each on one H100.", "HSE06 in our DFT code: both charges' relaxations, the points of both curves, and the searches for lower electronic states (140 atoms): 151 s on one H100.", "HSE06 relaxation of the perfect supercell, and band edges in the primitive cell, in our DFT code (140 atoms): 13 s on one H200.", "HSE06 electron–phonon couplings with the band edges in our DFT code (140 atoms): 97 s on one H100.", "DD-r²SCAN in our DFT code: both charges' relaxations, the points of both curves, and the searches for lower electronic states (140 atoms): 229 s on one H100.", "DD-r²SCAN relaxation of the perfect supercell, and band edges in the primitive cell, in our DFT code (140 atoms): 17 s on one H200.", "HISS in our DFT code: both charges' relaxations, the points of both curves, and the searches for lower electronic states (140 atoms): 432 s on one H100.", "HISS relaxation of the perfect supercell, and band edges in the primitive cell, in our DFT code (140 atoms): 26 s on one H200.", "r²SCAN in our DFT code: both charges' relaxations, the points of both curves, and the searches for lower electronic states (140 atoms): 1,367 s on 32 vCPUs (Intel Xeon Platinum 8488C).", "r²SCAN relaxation of the perfect supercell, and band edges in the primitive cell, in our DFT code (140 atoms): 12 s on 32 vCPUs (AMD EPYC)."]}